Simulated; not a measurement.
{"formula": "CrNi5Cu2", "space_group": "I4/mmm", "property": "magnetic moments under pressure", "method": {"name": "r²SCAN, from cells of slightly less and more volume with the shape and atoms relaxed, at 0 K", "program": "dft", "known_error": "In our tests of r²SCAN on three strongly magnetic metals, the net moment's fall with pressure was within 12% of the measured one in two of them, but three times too small in YFe₂, and in 29 crystals whose d ln m/d ln V was 1 or more, another meta-GGA found no magnetic order in half, and typically differed by a factor of two in the rest."}, "notes": ["The remaining notes are on the crystal's structure and ground state.", "r²SCAN puts the magnetic metals Cr, Fe and Co too low in energy beside many of their compounds, so one that has been made can seem unstable, most of all where that element is among its competing phases.", "r²SCAN can give a metal moments that are too large, or that the real one lacks, and can choose the wrong order."], "values": {"log_moment_slope_with_log_volume": 1.35, "hydrostatic_bulk_modulus_GPa": 193}, "structure": {"cell": {"a": 3.538, "c": 13.996}, "sites": [["Cr", "2a", 0, 0, 0], ["Ni", "2b", 0, 0, 0.5], ["Ni", "8g", 0, 0.5, 0.1237], ["Cu", "4e", 0, 0, 0.2508]], "relaxed_in": "r²SCAN", "starting_structure": "a calculated one from the Alexandria database"}, "ground_state": {"method": "r²SCAN", "program": "dft", "energy_above_hull_meV_per_atom": 38, "magnetic_order": "ferromagnetic"}, "notes_on_the_results": {"notes": ["With 2% less and more volume (steps of 0.02 in ln V), and the shape and atoms relaxed, in the same magnetic order, the pressure changes by +4.07 and −3.67 GPa, which is a bulk modulus of 193 GPa. Each 1% of volume changes a by 0.33% and c by 0.33%.", "The integral of the spin density's size, which is 0.63 μB per atom, changes by −2.61% when squeezed and by +2.80% when stretched, so d ln m/d ln V is 1.35. The net moment changes by −0.101 and +0.110 μB per formula unit."]}, "run_times": {"this_property": ["r²SCAN relaxation in a fixed cell, 5 runs (8 atoms, 1,125 k-points, spin-polarised): from 13 s (1 step) to 22 s (3 steps) on 16 vCPUs (AMD EPYC), summing to 87 s."]}}